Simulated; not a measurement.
{"formula": "NaTlMoCl6", "space_group": "P-31c", "property": "effective masses", "method": {"name": "r²SCAN+U+rVV10 without spin–orbit coupling or phonons, as the bare bands' conductivity masses, averaged over each edge's carriers at 300 K", "program": "The DFT code and BoltzTraP2 26.3.1"}, "notes": ["A carrier's mass is the harmonic mean over directions.", "The distance to the next band is the least at one k-point, among the states within 0.1 eV of the edge.", "Spin–orbit coupling on its heavy atoms can change the masses markedly.", "The moments are held in their order, which a real crystal may have lost at 300 K. Another order, even of nearly the same energy, can halve or double a heavy mass.", "Values are capped at 50 mₑ. A heavier mass is only rough, and the interpolation's noise can make it far too light.", "These masses can depend strongly on the U, and with the same U two codes differed by a quarter in one of our tests. Real carriers in such a crystal may hop as small polarons, which are left out.", "The remaining notes are on the crystal's structure and ground state.", "r²SCAN+U+rVV10 can choose the wrong magnetic order, or give one to a crystal that really has none."], "caution": "Some of these results are doubtful; see the notes after them.", "values": {"electron_mass_mₑ": 7.0, "electron_masses_by_direction_mₑ": {"in the ab plane": 4.7, "along c": "over 50"}, "electron_density_of_states_mass_mₑ": 4.9, "effective_density_of_conduction_states_at_300_K_per_cm3": 2.7e+20, "conduction_bottom_at": "Γ", "distance_to_the_next_conduction_band_of_its_spin_eV": 1.18, "hole_mass_mₑ": 1.9, "hole_masses_by_direction_mₑ": {"in the ab plane": 2.2, "along c": 1.5}, "hole_density_of_states_mass_mₑ": 2.9, "effective_density_of_valence_states_at_300_K_per_cm3": 1.2e+20, "valence_top_at": "K", "distance_to_the_next_valence_band_of_its_spin_eV": 0.14}, "structure": {"cell": {"a": 6.83, "c": 12.947}, "sites": [["Na", "2c", "1/3", "2/3", 0.25], ["Tl", "2b", 0, 0, 0], ["Mo", "2d", "2/3", "1/3", 0.25], ["Cl", "12i", 0.0403, 0.3877, 0.6423]], "relaxed_in": "r²SCAN+U+rVV10 (U = 2.7 eV on Mo)", "starting_structure": "a calculated one from the Alexandria database"}, "ground_state": {"method": "r²SCAN+U+rVV10", "program": "dft", "energy_above_hull_meV_per_atom": 73, "magnetic_order": "antiferromagnetic"}, "notes_on_the_results": {"notes": ["Electrons, whose edge lies at Γ: 4.70 mₑ in the ab plane and 780 along c, with a harmonic mean of 7.02. Their density-of-states mass, with all bands and valleys, is 4.87 mₑ. At the edge's own wavevector, the next band of its spin lies 1.21 eV higher. Among the states within 0.1 eV of the edge, that vertical distance falls to about 1.18 eV.", "The remaining notes are on the crystal's structure and ground state.", "The gap in r²SCAN+U+rVV10 may be too narrow, but a U on Mo or W can also open a gap in a crystal that is really a metal."], "on_the_method": {"known_error": "We have no test on magnets or on bands as narrow as its electrons', whose masses depend strongly on the functional and the U, and whose real carriers often hop as small polarons."}}, "run_times": {"this_property": ["r²SCAN+U+rVV10 single point with band energies, 6 runs (18 atoms, 75 k-points, spin-polarised): from 22 s (bands at 1 k-point) to 5.3 min (bands at 320 k-points) on 16 vCPUs (Intel Xeon), summing to 12 min.", "BoltzTraP2, band interpolation and Boltzmann transport (18 atoms, 10 bands, 125 irreducible k-points): 4 s on 4 vCPUs (AMD EPYC).", "Together these used 3.2 vCPU-hours."]}}